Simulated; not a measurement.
{"formula": "TiRu4Sn3", "space_group": "I4/mmm", "property": "Mössbauer parameters", "of": {"nucleus": "119Sn"}, "method": {"name": "r²SCAN", "program": "dft", "known_error": "In our tests its isomer shifts missed 27 measured ones by 0.12 mm/s on average, and its splittings were typically a quarter off, and too large for tin(II)."}, "notes": ["The parameters are for atoms at rest. Velocities are for the γ ray of 23.87 keV. The splitting has the sign of eQVzz, for the excited level's tabulated quadrupole moment Q of −132 mb (Stone, IAEA, INDC(NDS)-0833, 2021). A site's number counts its element's sites in the structure's order.", "The isomer shift is against CaSnO₃ or SnO₂, from the density at the nucleus by a straight line that is fitted to the measured shifts of 27 sites. How well it ranks similar crystals hasn't been tested.", "Spin–orbit coupling is left out, which can move the gradients at and beside Sn. In our tests it moved some heavy elements' by next to nothing, and Bi's in Bi₂Se₃ by over half."], "values": {"sites": {"Sn1": {"isomer_shift_mm_per_s": 1.23, "quadrupole_splitting_mm_per_s": -0.64, "Vzz_1e21_V_per_m2": 7.76, "asymmetry": 0, "Vzz_axis": "along c"}, "Sn2": {"isomer_shift_mm_per_s": 1.25, "quadrupole_splitting_mm_per_s": 0.42, "Vzz_1e21_V_per_m2": -5.08, "asymmetry": 0, "Vzz_axis": "along c"}}, "mean_isomer_shift_mm_per_s": 1.24}, "structure": {"cell": {"a": 4.476, "c": 12.647}, "sites": [["Ti", "2a", 0, 0, 0], ["Ru", "8g", 0, 0.5, 0.1233], ["Sn", "2b", 0, 0, 0.5], ["Sn", "4e", 0, 0, 0.2464]], "relaxed_in": "r²SCAN", "starting_structure": "a calculated one from the Alexandria database"}, "ground_state": {"method": "r²SCAN", "program": "dft", "energy_above_hull_meV_per_atom": 52, "magnetic_order": "none"}, "notes_on_the_results": {"notes": ["By Löwdin's projections, Sn1's valence shell holds 1.22 s and 2.76 p electrons, of which the p orbital along the axis of Vzz holds 0.83 electrons, and the two across it 0.97 each on average; Sn2's valence shell holds 1.20 s and 2.66 p electrons, of which the p orbital along the axis of Vzz holds 0.94 electrons, and the two across it 0.86 each on average. These counts move charge from anions to cations, so they compare only between sites with like neighbours, and to about 0.03 electron. In our tests an imbalance of under 0.2 electron followed the gradient poorly. In a few test crystals an s electron was worth about +3.6 mm/s of shift, and a p electron −0.4."]}, "run_times": {"this_property": ["r²SCAN single point with electric field gradients (8 atoms, 3,200 k-points): 11 s on 16 vCPUs (AMD EPYC).", "r²SCAN single point with electric field gradients (8 atoms, 1,600 k-points): 26 s on 4 vCPUs (Intel Xeon).", "r²SCAN single point (8 atoms, 800 k-points): 21 s on 4 vCPUs (Intel Xeon).", "Together these used 6.1 vCPU-minutes."]}}